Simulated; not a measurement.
{"title": "Ge dissolved in RuTi", "series": ["Ge in intermetallic compounds, on a host atom's site", "Guests in RuTi, on the Ru site", "Guests in RuTi, on the Ti site"], "method": "Plane-wave PAW DFT in our DFT code, in a neutral periodic cell of the ideal crystal, of fixed size, at 0 K, with no zero-point energy or spin–orbit coupling. The learned potential PET-OMat-S 1.0 proposed starting structures, and gives none of the values. r²SCAN relaxed them with quicker settings: a 2×2×2 k-mesh, a smearing of 0.2 eV, coarser grids, larger cores for a host's late metals, and plane waves that fade out around 390 eV. r²SCAN's energies are single points at those structures, on a 5×5×5 mesh (interpolated from a coarser one) with that cutoff at 450 eV and a search for lower electronic and magnetic states, and are extrapolated from a smearing of 0.1 eV to none. PBEsol, RPBE and optB86b-vdW gave single points on the coarse mesh, with spin only where r²SCAN has moments and with those structures stretched to each one's own lattice, and take r²SCAN's correction for the mesh.", "definitions": "A solution energy is that of putting one guest atom in the crystal, and is positive where that costs energy. The guest comes from diamond-cubic Ge. A removed host atom goes to a reservoir at either of two limits. Each is where the host meets that pure element (hexagonal close-packed Ru; hexagonal close-packed Ti) or, if that comes first, where the other element's vacancies cost nothing. Each method has its own limits, which are named as in r²SCAN. These are outer bounds, which ignore antisites, the host's other compounds and any that the guest would form. A relaxation volume is by how much the defect would swell a free crystal, from the cell's pressure. The strain energy is roughly what that swelling would take off the solution energy, and hasn't been taken off. A route's highest saddle includes the making of any vacancy, and so is its activation energy in equilibrium, along its easiest direction. Routes and sites that aren't listed aren't compared, and may be lower.", "known_errors": "These solution energies haven't been checked against measurements. In compounds, activation energies were on average 51% off the measured ones, and 9 of 10 were too high. That misses our mark for the values. In tests, a final mesh 1.6 times as dense moved 9 solution energies by 0.03 eV on average (0.9% of their size, and 0.06 eV at most). Cells of twice the size moved 15 solution energies by 0.05 eV on average (1.4% of their size, and 0.19 eV at most). VASP in our DFT code's place moved 9 solution energies by 0.01 eV on average (0.3% of their size, and 0.03 eV at most).", "doubts": ["Some of these results are doubtful; see the notes after them."], "host": {"name": "RuTi", "structure": "CsCl type", "space_group": "Pm-3m (221)", "r²SCAN lattice constants, Å": [3.066, 3.066, 3.066], "r²SCAN bulk modulus, GPa": 229, "supercell": "108 sites, at least 13.01 Å from their images", "formation energy, eV per atom": {"r²SCAN": -0.85, "PBEsol": -0.75, "RPBE": -0.74, "optB86b-vdW": -0.76}, "r²SCAN mean Bader charges, e": {"Ru": -1.45, "Ti": 1.45}, "r²SCAN chemical potentials, in eV from the pure elements'": {"Ru-rich": {"Ru": 0.0, "Ti": -1.7}, "Ti-rich": {"Ru": -1.7, "Ti": 0.0}}}, "sites": {"on the Ru site": {"solution energy, eV": {"against pure Ru": {"r²SCAN": 1.35, "PBEsol": 0.96, "RPBE": 1.18, "optB86b-vdW": 1.11}, "Ru-rich": {"r²SCAN": 1.35, "PBEsol": 0.96, "RPBE": 1.18, "optB86b-vdW": 1.11}, "Ti-rich": {"r²SCAN": -0.34, "PBEsol": -0.55, "RPBE": -0.3, "optB86b-vdW": -0.42}}, "agreement": "r²SCAN, PBEsol, RPBE and optB86b-vdW put its value against pure Ru from 0.96 to 1.35 eV, a spread of 29% of r²SCAN's value.", "in r²SCAN": {"guest's nearest atoms' distances, Å": {"Ti": [2.7, 2.7, 2.7, 2.7, 2.7, 2.7, 2.7, 2.7], "Ru": [3.04, 3.04, 3.04, 3.04, 3.05, 3.05]}, "guest's Bader charge, e": -1.06, "guest's Bader volume, Å³": 18.6, "guest's moment, μB": 0.0, "relaxation volume, Å³": 1.7, "those distances in the perfect crystal, Å": {"Ti": [2.66, 2.66, 2.66, 2.66, 2.66, 2.66, 2.66, 2.66], "Ru": [3.07, 3.07, 3.07, 3.07, 3.07, 3.07]}, "guest's distance from the site, Å": 0.0, "largest move of a host atom, Å": 0.05, "strain energy of the fixed cell, eV": 0.0, "atoms around the guest (x y z from it, Å)": "Ti -1.56 -1.56 1.56; Ti 1.56 -1.56 1.56; Ti -1.56 -1.56 -1.56; Ti -1.56 1.56 1.56; Ti 1.56 -1.56 -1.56; Ti 1.56 1.56 1.56; Ti -1.56 1.56 -1.56; Ti 1.56 1.56 -1.56; Ru 0.00 0.00 3.04; Ru 0.00 -3.04 0.00; Ru 0.00 0.00 -3.04; Ru -3.04 0.00 0.00; Ru 3.05 0.00 0.00; Ru 0.00 3.05 0.00"}}, "on the Ti site": {"solution energy, eV": {"against pure Ti": {"r²SCAN": 0.51, "PBEsol": 0.27, "RPBE": 0.47, "optB86b-vdW": 0.42}, "Ru-rich": {"r²SCAN": -1.19, "PBEsol": -1.24, "RPBE": -1.01, "optB86b-vdW": -1.11}, "Ti-rich": {"r²SCAN": 0.51, "PBEsol": 0.27, "RPBE": 0.47, "optB86b-vdW": 0.42}}, "agreement": "r²SCAN, PBEsol, RPBE and optB86b-vdW put its value against pure Ti from 0.27 to 0.51 eV, a spread of 47% of r²SCAN's value.", "in r²SCAN": {"guest's nearest atoms' distances, Å": {"Ru": [2.66, 2.66, 2.66, 2.66, 2.66, 2.66, 2.66, 2.66], "Ti": [3.03, 3.03, 3.03, 3.03, 3.03, 3.03]}, "guest's Bader charge, e": -0.02, "guest's Bader volume, Å³": 14.0, "guest's moment, μB": 0.0, "relaxation volume, Å³": -2.3, "those distances in the perfect crystal, Å": {"Ru": [2.66, 2.66, 2.66, 2.66, 2.66, 2.66, 2.66, 2.66], "Ti": [3.07, 3.07, 3.07, 3.07, 3.07, 3.07]}, "guest's distance from the site, Å": 0.0, "largest move of a host atom, Å": 0.03, "strain energy of the fixed cell, eV": 0.0, "atoms around the guest (x y z from it, Å)": "Ru 1.53 -1.53 1.53; Ru -1.53 -1.53 1.53; Ru 1.53 1.53 -1.53; Ru 1.53 -1.53 -1.53; Ru 1.53 1.53 1.53; Ru -1.53 1.53 1.53; Ru -1.53 1.53 -1.53; Ru -1.53 -1.53 -1.53; Ti 3.03 0.00 0.00; Ti 0.00 3.03 0.00; Ti 0.00 0.00 3.03; Ti 0.00 -3.03 0.00; Ti -3.03 0.00 0.00; Ti 0.00 0.00 -3.03"}}}, "compared": {"Ru-rich": {"lowest of these sites": {"r²SCAN": "Ti site", "PBEsol": "Ti site", "RPBE": "Ti site", "optB86b-vdW": "Ti site"}, "each route's highest saddle over the guest on its lowest site, eV": {"by Ru vacancies": {"r²SCAN": 9.5, "PBEsol": 8.91, "RPBE": 8.45, "optB86b-vdW": 8.76}, "by Ti vacancies": {"r²SCAN": 4.84, "PBEsol": 4.89, "RPBE": 4.39, "optB86b-vdW": 4.57}}, "lowest of these routes": {"r²SCAN": "by Ti vacancies", "PBEsol": "by Ti vacancies", "RPBE": "by Ti vacancies", "optB86b-vdW": "by Ti vacancies"}}, "Ti-rich": {"lowest of these sites": {"r²SCAN": "Ru site", "PBEsol": "Ru site", "RPBE": "Ru site", "optB86b-vdW": "Ru site"}, "each route's highest saddle over the guest on its lowest site, eV": {"by Ru vacancies": {"r²SCAN": 5.26, "PBEsol": 5.21, "RPBE": 4.77, "optB86b-vdW": 5.01}, "by Ti vacancies": {"r²SCAN": 7.39, "PBEsol": 7.22, "RPBE": 6.63, "optB86b-vdW": 6.94}}, "lowest of these routes": {"r²SCAN": "by Ru vacancies", "PBEsol": "by Ru vacancies", "RPBE": "by Ru vacancies", "optB86b-vdW": "by Ru vacancies"}}}, "notes_on_the_results": {"doubts": ["The route by Ru vacancies has doubts, which its own record lists.", "The route by Ti vacancies has doubts, which its own record lists."]}, "run_times": ["r²SCAN relaxation of the perfect supercell, in our DFT code (108 atoms): 68 s on 16 vCPUs (AMD EPYC).", "r²SCAN single points at the full cutoff, on the fine mesh with a search for lower electronic states, and on the coarse mesh, in our DFT code (108 atoms): 961 s on 16 vCPUs (AMD EPYC).", "single points in PBEsol, RPBE, optB86b-vdW, in our DFT code (108 atoms): 217 s on 8 vCPUs (AMD EPYC).", "relaxations of a reference crystal or molecule in each functional, in our DFT code, 8 runs (2 to 8 atoms): 6 to 20 s each on 8 vCPUs (AMD EPYC).", "a search for single sites' forms with the learned potential PET-OMat-S 1.0, which only proposes structures, 2 runs (108 atoms): 37 s each on 4 vCPUs (AMD EPYC).", "r²SCAN relaxations of one site, in our DFT code, 2 runs (108 atoms): 106 to 143 s each on 8 vCPUs (AMD EPYC 9755).", "r²SCAN single points at the full cutoff, on the fine mesh with a search for lower electronic states, and on the coarse mesh, in our DFT code, 2 runs (108 atoms): 40 to 42 s each on one H100.", "single points in PBEsol, RPBE, optB86b-vdW, in our DFT code, 2 runs (108 atoms): 11 to 18 s each on one H100."]}